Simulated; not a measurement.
{"formula": "Ba3Mn2ZrO9", "space_group": "P6_3/mmc", "property": "orbital make-up of the electronic states", "method": {"name": "r²SCAN+U (U = 1.7 eV on Mn), with Löwdin's projections of the states", "program": "our DFT code", "known_error": "In our tests on eleven compounds of Cr to Ni, VASP's U, which acts on other orbitals than our DFT code's, gave the d states 1 to 9 points more of the valence edge, in one made the lowest empty state another band's, and moved the d states' centre up by up to 0.4 eV and the anion's p down by up to 0.6 in the five where those were compared, while another choice of orbitals often changes a share by 10 to 60% of itself."}, "notes": ["Our DFT code projects the states on free atoms' orbitals, made orthogonal by Löwdin's method, and our own script averages over energy, so counts and shares are approximate.", "A shell's centre is the mean energy of the middle 80% of its filled states, over all its element's atoms, and its marks are the means around their 10% and 90% points. Its count includes its share of the bonds, so a formally empty shell has one too.", "What a shell has below the lowest energy that is counted, as in the 2s bands of N, O and F, is left out, so its count can be short.", "Energies are from the valence-band top, and states are counted down to −12 eV, or −17 for Ba 5p. A shell may have gaps between its marks, so its centre is a mean and needn't be a level. Weight in a distant band can pull a mark far out, and the centre too.", "The U lowers the filled states of the shell that it acts on and raises the empty ones, so these figures depend on its size.", "The shares of the highest filled and the lowest empty state are means over any states that are degenerate with them. Those within 0.3 eV can differ, since a flatter band nearby can outweigh that state.", "The rest of the states lies in shells that aren't named, such as most elements' outer s, or in no orbital, as between the atoms. Most metals' empty p shells aren't projected on, so their neighbours' counts and shares take in part of that weight.", "The empty d shell of Ba is projected on for the shares, and not for the counts.", "The d shell of Ba is wide enough to take in part of the neighbours' states, so its weight in the filled states can be too high.", "These states are calculated without spin–orbit coupling, which would split Ba 5p.", "The remaining notes are on the crystal's structure and ground state.", "In our tests on oxides, the gap in r²SCAN with a U missed measured ones by 0.5 eV on average, and was about as often too wide as too narrow.", "r²SCAN+U can choose the wrong magnetic order, or give one to a crystal that really has none."], "values": {"filled_shells": {"Ba 5p": {"electrons_per_atom": 5.9, "centre_eV": -10.43, "lower_mark_eV": -10.7, "upper_mark_eV": -9.1}, "Mn 3d": {"electrons_per_atom": 4.8, "centre_eV": -3.64, "lower_mark_eV": -5.1, "upper_mark_eV": -0.9}, "Zr 4d": {"electrons_per_atom": 1.9, "centre_eV": -3.03, "lower_mark_eV": -5.4, "upper_mark_eV": -1.4}, "O 2p": {"electrons_per_atom": 5.1, "centre_eV": -2.04, "lower_mark_eV": -4.4, "upper_mark_eV": -0.5}}, "shares_within_0.3_eV_of_the_valence_band_top_percent": {"O 2p": 95, "Mn 3d": 2, "Ba 5d": 1, "the rest": 2}, "shares_within_0.3_eV_of_the_conduction_band_bottom_percent": {"Mn 3d": 55, "O 2p": 33, "Zr 4d": 3, "Ba 5d": 3, "the rest": 6}, "shares_of_the_highest_filled_state_percent": {"O 2p": 99, "the rest": 1}, "shares_of_the_lowest_empty_state_percent": {"Mn 3d": 55, "O 2p": 31, "Zr 4d": 6, "Ba 5d": 5, "the rest": 4}}, "structure": {"cell": {"a": 5.741, "c": 14.043}, "sites": [["Ba", "2b", 0, 0, 0.25], ["Ba", "4f", "1/3", "2/3", 0.0951], ["Mn", "4f", "1/3", "2/3", 0.6591], ["Zr", "2a", 0, 0, 0], ["O", "6h", 0.5219, 0.0438, 0.25], ["O", "12k", 0.1728, 0.3456, 0.5849]], "relaxed_in": "r²SCAN+U (U = 1.7 eV on Mn)", "starting_structure": "a guess, made by putting other elements into another crystal's structure, and relaxing or resizing it with learned potentials"}, "ground_state": {"method": "r²SCAN+U", "program": "our DFT code", "energy_above_hull_meV_per_atom": 1, "magnetic_order": "antiferromagnetic"}, "notes_on_the_results": {"notes": ["The highest energy at which Ba 5p holds most of the states is −10.00 eV, and the next band begins 4.70 eV above that."]}, "run_times": {"this_property": ["Our DFT code, r²SCAN+U single point with density of states, 2 runs (30 atoms, 75 k-points, 484-point k-mesh for the density of states, spin-polarised): 2.0 to 2.4 min each on 16 vCPUs (AMD EPYC).", "Of these, the runs added for the analysis of the shells (methods run: r²SCAN+U) used 31 vCPU-minutes.", "Of these, the runs added for the analysis of the band edges (methods run: r²SCAN+U) used 38 vCPU-minutes.", "A calculation may also rest on runs that weren't added for it."]}}